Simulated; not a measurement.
{"formula": "In2AsSe", "space_group": "P4/mmm", "property": "optical response and colour of a metal", "method": {"name": "r²SCAN", "program": "dft", "known_error": "In our tests on 21 metals, its reflectance near 633 nm missed the measured one by 4 percentage points in the median, but by 19 to 28 in copper, TiN and AuAl₂, and in an earlier test by 38 in VN."}, "notes": ["The spectrum is that of independent particles, without local fields or spin–orbit coupling. The free electrons' damping isn't calculated, but taken as 0.1 eV. The transitions between bands are smeared by 0.1 eV, and their lifetimes, which would smooth peaks and dips, are left out.", "A reflectance is a flat surface's at normal incidence, and the colour is that of its mirror reflection in daylight. They and ε are means over polarisations. The film is free-standing and has that mean ε, and the sunlight is AM1.5G. The sphere is far smaller than the wavelength, and a value for a range is a mean over photon energy.", "The lowest plasmon is taken as the first energy at which ε₁ rises through zero with an ε₂ under 2, or under 5 if that zero is sharp. The strongest peak of energy loss can lie far higher. Over 8 eV ε₁ often grazes zero, so the plasmon can be many eV wide, and another zero could have counted. Its energy hasn't been tested against measurement."], "structure": {"cell": {"a": 4.076, "c": 5.715}, "sites": [["In", "1a", 0, 0, 0], ["In", "1d", 0.5, 0.5, 0.5], ["As", "1b", 0, 0, 0.5], ["Se", "1c", 0.5, 0.5, 0]], "relaxed_in": "r²SCAN", "starting_structure": "a calculated one from the Alexandria database"}, "values": {"unscreened_plasma_energy_of_free_electrons_eV": 6.03, "least_unscreened_plasma_energy_over_polarisations_eV": 5.93, "polarisation_of_plasmon_and_onset": "none, as they are those of the mean ε", "lowest_plasmon_eV": 14.71, "interband_onset_eV": null, "reflectance_percent": {"450 nm": 52, "550 nm": 41, "633 nm": 40, "650 nm": 40}, "permittivity_at_633_nm": {"ε1": 7.7, "ε2": 12}, "interband_ε2": {"0.5 eV": 1.9, "0.75 eV": 2.5, "1 eV": 2.4, "1.25 eV": 3.9, "1.5 eV": 6.6, "2 eV": 12, "3 eV": 22, "5 eV": 7.3}, "colour_CIELAB": {"L*": 71, "a*": 1, "b*": -10, "C*": 10}, "sunlight_absorbed_by_an_opaque_piece_percent": 47, "daylight_through_a_10_nm_film_percent": 31, "width_of_hyperbolic_range_eV": 0.0, "absorption_of_a_small_sphere_in_water_um2_per_um3": {"400 to 700 nm": 10, "700 to 1350 nm": 11}, "mean_interband_ε2_from_800_to_2500_nm": 3.4}, "ground_state": {"method": "r²SCAN", "program": "dft", "energy_above_hull_meV_per_atom": 122, "magnetic_order": "none"}, "notes_on_the_results": {"notes": ["The free electrons' plasma energy is 6.03 eV (5.9 across c and 6.2 along c). The mean ε₁ first rises through zero at 1.38 eV, but with an ε₂ of 7.1 that is too damped to count as a plasmon. The lowest zero that is sharp, or has little loss, is the plasmon at 14.71 eV. By axis, the lowest plasmons are: none under 8 eV (a zero at 1.35 eV is too damped) across c and 1.42 eV along c.", "Up to 8 eV, the mean ε₂ of the transitions between bands has local peaks of 23 at 2.9 eV and 4.8 at 7.1 eV. It is already over 1 at 0.3 eV, the lowest energy that is looked at, so no onset is given. A clear window, in which it stays under 1 just above the plasmon, is looked for only where the plasmon lies under 5 eV.", "Between 0.5 and 5 eV, a small sphere of it in water absorbs with its most prominent peak at 1.31 eV, where its cross-section for each volume is 24 μm² per μm³ and ε is −4.0 + 3.5i for the polarisation that absorbs most. By 5 eV that cross-section has risen further, to 73. The sphere's plasmon needs ε₁ near −3.5 and a small ε₂.", "From 3.00 eV to 3.17 eV, ε₁ is negative for one polarisation and positive for another, and that is the widest of several such stretches. But to count as hyperbolic it has to be larger in size than ε₂ in both, and no such range is 0.05 eV wide. Within that stretch it comes nearest at 3.10 eV, where ε is −1.2 + 21i across c and 1.6 + 23i along c."]}, "run_times": {"this_property": ["r²SCAN single point with independent-particle optics (4 atoms, 640 k-points, 320-point k-mesh for the optics, 58 bands, k·p interpolation between the k-points): 29 s on 4 vCPUs (AMD EPYC)."]}}